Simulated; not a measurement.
{"film": "amorphous Ga–Zn oxide (Ga:Zn = 5:1)", "defect": "one added H", "method": "Plane-wave PAW DFT in VASP 6.6.1, with the potentials In_d, Ga_d_GW, Zn, O and H, at 450 eV, in a periodic amorphous cell of about 72 metal atoms, made self-consistent at the one k-point (¼, ¼, ¼). Each run begins with a rough one in PBEsol, which in a charged cell gives a BRMIX warning, as it starts from neutral atoms. Every run is a single point at a structure that r²SCAN relaxed in our DFT code, in a cell that a learned potential had quenched. A defect's structure is a minimum from a search about one site. It needn't be the lowest there, nor its charge the stable one. The cell has one defect for about 100 O, and a uniform background cancels any charge. Its O are matched to the perfect film's by the least movement, which also names any vacant site, and a distance from the defect is from the nearest of that site and its H. r²SCAN and LAK are meta-GGAs, and HSE06 is a screened hybrid. A hyperfine coupling, as ESR or ENDOR sees it, is between the cell's one unpaired electron and a nucleus, with the atoms at rest, scalar relativity and no spin–orbit coupling. It has an isotropic (Fermi contact) part and a dipolar one, and its principal values include both. The core's polarisation is included for O, and left out for the metals. The nuclear g-factors are 5.586 for ¹H, −0.758 for ¹⁷O, 1.231 for ¹¹⁵In, 1.344 for ⁶⁹Ga and 0.350 for ⁶⁷Zn, from PySCF's table. An atom's spin is that within its own sphere, so the atoms' spins add up to less than one, and H's small sphere holds only about 37% of a neutral H atom's. The spread is the share of the atoms over which the spin lies, by the participation ratio of their spins' sizes. The pattern's standard deviation is that in field of all the ESR lines together, resolved splittings included, from the couplings of all the cell's In, Ga and H, taken as those isotopes, over all directions, at a g of 2 and in a much greater field. It isn't one line's width, and where one nucleus gives most of it, ESR may see separate lines. In, Ga and Zn count as bonded to O within 2.65, 2.35 and 2.5 Å, and to H within 2.45, 2.2 and 2.25, and H to O within 1.3.", "film's_making": "The film is modelled by 8 cubic, periodic and stoichiometric cells of 174 atoms, with no surface and no hydrogen of their own. A learned potential cooled each from a melt, at 10 K/ps from 1,900 to 700 K, at no pressure. r²SCAN relaxed the cells to zero pressure, though a cube keeps a shear stress of about 1 GPa, and aged them: it put a vacancy (neutral, and +2) or a proton at each O, or a hydride beside each metal atom, relaxed, undid that and relaxed again, and kept any form that was over 0.04 eV lower with no O–O or metal–metal bond. A wider search can still find lower ones. A sputtered or ALD film isn't made so, and its structure may differ.", "known_errors": "Such a form is almost never the stable one, and many sites have none. Of about 2,100, 99% lay over the mean of the two neighbouring charges in HSE06, and a neutral H atom by 1.7 to 3.2 eV. In eight small radicals in r²SCAN, each element's largest principal values were on average within 3% of those of PySCF with all electrons. In another, whose spin lies in a p orbital of O, r²SCAN's isotropic part there was 50% too large, and HSE06's 4%. At a Zn with spin in its d shell, the core's term that is left out can exceed the isotropic coupling. In six defects' cells in r²SCAN, four k-points moved the largest isotropic coupling by at most 3%, though in three the gap closed, so a larger cell, which wasn't tried, might not hold the electron so. LAK's and HSE06's values are at r²SCAN's structure, and would differ at their own. No second code has repeated a film.", "lab_check": "Against the largest principal values at ten nuclei, of interstitial Zn in ZnSe, H in CaF₂, muonium in MgO and the radicals ZnH, GaO and InO, HSE06's median miss was 5%, with eight within 30%, which passes our bars of 15% and three quarters. r²SCAN's was 5%, and LAK's 6%. But the only Ga and In among them, in GaO and InO, were 46 and 68% too small in HSE06, 30 and 44% in r²SCAN, and 10 and 12% in LAK. We found no measured coupling of a vacancy, or in a film.", "series": "Hyperfine couplings: added H atoms in amorphous Ga–Zn oxide (Ga:Zn = 5:1)", "cell": {"name": "cell 8, site 133", "atoms_with_no_defect": "Ga60 Zn12 O102", "side_Å": 12.8, "film's_density_g/cm³": 5.2}, "charge": "0", "hydrogen_is": "H on metal", "atoms_within_4_Å_of_the_defect_or_described_below,_by_their_numbers_in_this_cell,_xyz_in_Å": "H 174: 0.00 0.00 0.00; O 155: 0.79 0.68 -1.56; Ga 51: 0.56 -0.32 1.91; O 168: 2.01 0.37 0.99; O 133: -1.14 0.54 1.94; O 122: -0.79 -1.98 -1.05; Ga 52: 0.40 -1.03 -2.12; O 78: 0.49 -2.19 1.80; Ga 37: -1.27 2.31 1.21; Ga 20: -0.94 -2.74 0.67; O 75: -0.10 2.98 -0.06; Ga 40: -0.32 2.36 -1.81; Ga 19: 2.62 0.92 -1.15; O 119: -1.93 1.64 -2.22; O 149: 1.92 -2.01 -2.24; O 171: 0.96 2.39 2.58; O 106: -2.32 -2.19 1.81; Ga 48: 2.48 2.27 1.55; O 142: -3.00 2.19 0.52; Ga 25: -2.67 -0.31 2.66; O 144: 2.80 2.54 -0.26; O 169: -0.60 -0.76 -3.68; O 93: 1.16 -0.08 3.67; Ga 18: -2.31 -2.43 -2.05; O 145: 3.95 -0.22 -0.54; Ga 36: 3.79 -0.21 1.37", "electrons": "one fewer than O²⁻, OH⁻, H⁻ and H₂ need, as with a neutral H atom or a hole on O", "spin's_spread": {"r²SCAN": 0.023, "LAK": 0.023, "HSE06": 0.021}, "atom_with_the_most_spin_in_its_sphere": {"r²SCAN": "H 174", "LAK": "H 174", "HSE06": "H 174"}, "nuclei,_which_are_any_H_and_the_atoms_with_the_most_spin_or_contact_density": [{"nucleus": "¹H of atom 174", "neighbours_(and_how_many_O_each_metal_has)": "Ga at 2.02 Å (4 O); nearest O at 1.88 and 2.27 Å", "spin_in_s,_p_and_d": {"r²SCAN": "0.296 0.002 0.000", "LAK": "0.301 0.003 0.000", "HSE06": "0.301 0.002 0.000"}, "isotropic_coupling_MHz": {"r²SCAN": 1144, "LAK": 1157, "HSE06": 1147}, "principal_values_MHz": {"r²SCAN": [1136, 1144, 1152], "LAK": [1148, 1157, 1165], "HSE06": [1139, 1147, 1155]}}, {"nucleus": "¹⁷O of atom 155", "neighbours_(and_how_many_O_each_metal_has)": "Ga at 1.84 Å (4 O), Ga at 1.89 Å (5 O), Ga at 2.03 Å (5 O); H at 1.88 Å", "from_the_defect_Å": 1.88, "in_the_perfect_film": "Ga at 1.82 Å (4 O), Ga at 1.87 Å (5 O), Ga at 1.99 Å (5 O)", "moved_from_there_Å": 0.05, "spin_in_s,_p_and_d": {"r²SCAN": "0.009 0.115 0.000", "LAK": "0.010 0.128 0.000", "HSE06": "0.009 0.107 0.000"}, "isotropic_coupling_MHz": {"r²SCAN": -81, "LAK": -89, "HSE06": -76}, "principal_values_MHz": {"r²SCAN": [-57, -58, -128], "LAK": [-64, -64, -138], "HSE06": [-54, -54, -121]}}, {"nucleus": "¹⁷O of atom 133", "neighbours_(and_how_many_O_each_metal_has)": "Ga at 1.90 Å (5 O), Ga at 1.91 Å (4 O), Ga at 1.92 Å (4 O)", "from_the_defect_Å": 2.31, "in_the_perfect_film": "Ga at 1.89 Å (4 O), Ga at 1.92 Å (5 O), Ga at 1.92 Å (4 O)", "moved_from_there_Å": 0.19, "spin_in_s,_p_and_d": {"r²SCAN": "0.008 0.069 0.000", "LAK": "0.008 0.071 0.000", "HSE06": "0.008 0.064 0.000"}, "isotropic_coupling_MHz": {"r²SCAN": -66.5, "LAK": -68.5, "HSE06": -63.1}, "principal_values_MHz": {"r²SCAN": [-52.1, -52.7, -94.7], "LAK": [-54.7, -55.1, -95.7], "HSE06": [-49.3, -49.8, -90.1]}}, {"nucleus": "⁶⁹Ga of atom 51", "neighbours": "O at 1.85, 1.87, 1.87 and 1.91 Å; H at 2.02 Å; nearest metal Ga at 3.07 Å", "from_the_defect_Å": 2.02, "in_the_perfect_film": "O at 1.83, 1.85, 1.86 and 1.89 Å; nearest metal Ga at 3.03 Å", "moved_from_there_Å": 0.1, "spin_in_s,_p_and_d": {"r²SCAN": "-0.003 0.005 0.017", "LAK": "-0.003 0.004 0.016", "HSE06": "-0.003 0.006 0.017"}, "isotropic_coupling_MHz": {"r²SCAN": -59.7, "LAK": -72.4, "HSE06": -64.5}, "principal_values_MHz": {"r²SCAN": [-34.2, -71.0, -73.7], "LAK": [-46.0, -84.7, -86.6], "HSE06": [-38.1, -76.4, -78.9]}}, {"nucleus": "⁶⁹Ga of atom 52", "neighbours": "O at 1.81, 1.84, 1.86 and 1.87 Å; nearest metal Ga at 3.05 Å", "from_the_defect_Å": 2.39, "in_the_perfect_film": "O at 1.82, 1.83, 1.85 and 1.88 Å; nearest metal Ga at 3.03 Å", "moved_from_there_Å": 0.08, "spin_in_s,_p_and_d": {"r²SCAN": "-0.002 -0.004 -0.001", "LAK": "-0.002 -0.005 -0.001", "HSE06": "-0.002 -0.004 -0.001"}, "isotropic_coupling_MHz": {"r²SCAN": -38.1, "LAK": -39.4, "HSE06": -37.8}, "principal_values_MHz": {"r²SCAN": [-36.7, -38.2, -39.4], "LAK": [-37.6, -39.5, -41.2], "HSE06": [-36.6, -37.9, -38.9]}}, {"nucleus": "⁶⁹Ga of atom 36", "neighbours": "O at 1.86, 1.92, 1.92, 1.94 and 2.02 Å; nearest metal Ga at 2.82 Å", "from_the_defect_Å": 4.04, "in_the_perfect_film": "O at 1.86, 1.91, 1.93, 1.94 and 2.04 Å; nearest metal Ga at 2.80 Å", "moved_from_there_Å": 0.03, "spin_in_s,_p_and_d": {"r²SCAN": "0.001 0.002 0.001", "LAK": "0.001 0.002 0.001", "HSE06": "0.001 0.002 0.001"}, "isotropic_coupling_MHz": {"r²SCAN": 22.8, "LAK": 20.6, "HSE06": 18.1}, "principal_values_MHz": {"r²SCAN": [20.4, 20.8, 27.2], "LAK": [18.2, 18.6, 25.1], "HSE06": [15.8, 16.1, 22.3]}}, {"nucleus": "⁶⁹Ga of atom 19", "neighbours": "O at 1.85, 1.85, 1.86, 1.89 and 2.29 Å; nearest metal Ga at 3.00 Å", "from_the_defect_Å": 3.01, "in_the_perfect_film": "O at 1.84, 1.85, 1.86, 1.87 and 2.34 Å; nearest metal Ga at 3.02 Å", "moved_from_there_Å": 0.04, "spin_in_s,_p_and_d": {"r²SCAN": "-0.001 -0.001 0.001", "LAK": "-0.001 -0.001 0.001", "HSE06": "-0.001 -0.001 0.001"}, "isotropic_coupling_MHz": {"r²SCAN": -16.8, "LAK": -23.5, "HSE06": -14.6}, "principal_values_MHz": {"r²SCAN": [-15.6, -16.9, -17.8], "LAK": [-22.2, -23.9, -24.5], "HSE06": [-13.7, -14.6, -15.5]}}], "ESR_pattern's_standard_deviation_mT": {"whole": {"r²SCAN": 20.7, "LAK": 21.0, "HSE06": 20.8}, "without_the_nucleus_that_adds_most": {"r²SCAN": 3.4, "LAK": 3.8, "HSE06": 3.4}}, "run_times": ["r²SCAN single point with spin, and hyperfine couplings, in VASP (175 atoms): 1,898 s on 16 vCPUs (AMD EPYC).", "LAK single point with spin, and hyperfine couplings, in VASP (175 atoms): 1,134 s on 16 vCPUs (AMD EPYC).", "HSE06 single point with spin, and hyperfine couplings, in VASP (175 atoms): 5,122 s on 32 vCPUs (AMD EPYC)."]}